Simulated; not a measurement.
{"material": "amorphous Hf₄₇Al₃₃Si₂₀ oxide", "family": "amorphous high-κ oxides", "design": {"base": "Hf", "second": "Si", "second_percent": 20, "third": "Al", "third_percent": 33, "fourth": null, "fourth_percent": 0, "nitrogen": 0}, "nominal_atomic_percent": {"Al": 11.64, "Hf": 16.58, "O": 64.73, "Si": 7.05}, "method": "One cell of this glass, which learned potentials quenched from the melt and DFT then relaxed. One cell's values scatter about the glass's. Springs kept the hot anions from pairing. So fast a quench leaves more disorder than a real glass has, and the composition may really crystallise or unmix. VASP then calculated the cells in r²SCAN+rVV10 at one k-point, without spin. A cell counts as relaxed if no force is over 0.15 eV/Å. A learned potential proposes how the ions follow a strain or a field, and directions in which it slides are pinned. That can leave one cell's modulus a fifth too high. The moduli are Voigt's averages, an upper bound. Neighbours are counted within 1.32 times the cation's usual distance to its three nearest anions, and their means are over the cations. The mean bond length averages each kind of bond's median. The formation energy is from the elements' crystals and molecules, whose runs had their own cutoff and k-meshes, with no correction. The electrons' responses are plain r²SCAN's. The spectrum is of independent electrons on a finer mesh, with the empty bands raised by HSE06's shift. Tauc's line is fitted where α is 30,000 to 200,000 per cm, and no gap is given where it ends well below the cells' lowest transitions. The index is at 633 nm, from ε∞ in a finite field, with that spectrum's dispersion.", "check_against_measurements": {"summary": "Against measurements on dense films and bulk glasses of oxides and oxynitrides, this method's mean error, and its root-mean-square error in a change, were: density 1% low and 5% (45 cases); Young's modulus 18% low and 21% (29 cases); index 1% high and 3% (34 cases); dielectric constant κ 3% low and 37% (76 cases); Tauc gap 13% low and 23% (31 cases, and 1 with no value). Over amorphous materials of all sorts, they were 1% high and 2% for 50 bond lengths, and 1% high and 13% for 53 coordination numbers. No formation energy or thermal conductivity was compared.", "properties": {"density": {"bar": "met", "least_change_taken_as_resolved": "12%"}, "Young's modulus": {"bar": "missed, with an error in a change of 21% (23% among films), against a bar of 11% and 64% for predicting no change", "least_change_taken_as_resolved": "26%"}, "refractive index": {"bar": "missed, with an error in a change of 4.1% among films, against a bar of 3.5% and 19% for predicting no change", "least_change_taken_as_resolved": "7%"}, "dielectric constant κ": {"bar": "missed, with an error in a change of 37% (45% among films), against a bar of 15% and 90% for predicting no change", "least_change_taken_as_resolved": "57%"}, "Tauc gap": {"bar": "missed, with an error in a change of 23%, against a bar of 9% and 39% for predicting no change", "least_change_taken_as_resolved": "26%"}, "mean bond length": {"bar": "missed, with an error in a change of 2.7% among films, against a bar of 2% and 22% for predicting no change", "least_change_taken_as_resolved": "4%"}, "mean coordination number": {"bar": "missed, with an error in a change of 13% (15% among films), against a bar of 10% and 69% for predicting no change", "least_change_taken_as_resolved": "17%"}}}, "atoms_in_the_cell": {"Al": 12, "Hf": 17, "O": 66, "Si": 7}, "density_g_per_cm3": 6.236, "youngs_modulus_gpa": 129.044, "mean_coordination": 5.306, "mean_bond_length_angstrom": 1.942, "formation_energy_ev_per_atom": -3.397, "static_dielectric_constant": 11.074, "refractive_index": 1.852, "tauc_gap_ev": 5.666, "bulk_modulus_gpa": 86.442, "shear_modulus_gpa": 51.568, "electronic_dielectric_constant": 3.354, "hse06_gap_between_levels_at_gamma_ev": 5.725, "failures": [], "structure_from_the_learned_potential": {"cubic_cell_side_angstrom": 10.804, "positions_angstrom": {"Al": [[0.942, 1.926, 9.457], [1.338, 5.782, 4.087], [10.266, 3.715, 5.276], [8.007, 7.95, 4.215], [10.681, 0.969, 1.733], [3.977, 0.621, 9.095], [6.285, 2.12, 8.15], [6.723, 10.42, 5.969], [1.212, 8.391, 4.698], [9.855, 6.619, 6.274], [4.487, 1.296, 6.021], [8.384, 3.719, 8.787]], "Hf": [[3.69, 3.973, 9.667], [1.397, 0.81, 6.404], [3.351, 3.119, 3.991], [6.356, 7.422, 6.572], [3.437, 8.998, 7.193], [6.745, 3.841, 5.472], [6.009, 4.056, 1.753], [5.94, 9.302, 9.319], [9.806, 9.828, 7.769], [0.652, 3.844, 1.716], [4.185, 6.25, 4.407], [2.964, 1.659, 1.03], [3.086, 6.514, 1.116], [8.356, 2.079, 3.285], [9.372, 6.383, 10.67], [6.309, 1.235, 0.149], [6.226, 6.066, 10.061]], "O": [[4.62, 7.224, 2.558], [6.981, 2.077, 1.798], [7.263, 3.532, 7.403], [10.127, 3.371, 8.726], [7.989, 10.1, 7.251], [4.685, 5.383, 0.508], [7.193, 7.599, 2.726], [4.316, 1.412, 2.779], [6.664, 7.514, 8.618], [4.571, 4.558, 3.107], [5.781, 7.948, 0.324], [3.408, 0.363, 7.295], [9.675, 9.932, 9.704], [9.832, 2.646, 2.163], [10.218, 5.179, 1.034], [0.264, 6.899, 5.027], [10.011, 4.863, 6.615], [10.229, 0.762, 3.548], [5.097, 5.121, 8.793], [5.886, 5.654, 5.508], [1.53, 0.111, 1.533], [4.532, 2.479, 8.498], [6.195, 1.236, 6.612], [8.796, 8.136, 0.558], [2.595, 6.006, 9.967], [5.85, 0.513, 8.983], [1.826, 5.595, 2.314], [8.222, 6.747, 5.555], [10.332, 0.022, 5.932], [0.172, 6.943, 9.74], [2.134, 7.888, 8.128], [2.46, 8.384, 1.104], [4.993, 2.925, 5.291], [9.306, 10.766, 1.34], [2.543, 1.253, 9.881], [6.755, 8.765, 5.147], [0.217, 4.394, 3.865], [7.139, 3.818, 3.482], [7.242, 5.281, 0.836], [1.947, 2.516, 2.726], [4.503, 0.408, 0.278], [0.479, 2.062, 0.362], [2.497, 7.265, 4.209], [8.723, 2.96, 5.092], [0.814, 9.033, 3.145], [0.555, 0.676, 8.204], [3.239, 9.862, 3.185], [9.999, 7.958, 7.356], [8.186, 5.401, 9.311], [4.328, 7.452, 6.116], [2.844, 1.67, 5.293], [2.729, 4.847, 4.872], [5.057, 10.79, 4.858], [3.978, 9.5, 9.163], [5.558, 9.314, 7.217], [5.684, 9.756, 2.425], [7.26, 10.178, 10.737], [7.94, 0.369, 4.571], [1.764, 3.322, 8.62], [0.618, 2.888, 6.372], [7.373, 2.465, 9.619], [4.937, 2.894, 0.35], [1.848, 9.568, 5.908], [1.179, 5.523, 7.765], [2.468, 3.642, 0.523], [9.383, 8.984, 4.317]], "Si": [[2.001, 9.489, 2.193], [9.478, 10.552, 4.551], [4.62, 10.669, 3.291], [0.492, 4.013, 7.696], [1.505, 6.638, 8.898], [8.832, 9.72, 0.235], [5.879, 8.164, 1.996]]}}, "structure_relaxed_by_dft": {"cubic_cell_side_angstrom": 10.708, "positions_angstrom": {"Al": [[0.893, 2.007, 9.369], [1.323, 5.729, 4.115], [10.115, 3.621, 5.207], [8.12, 7.865, 4.17], [0.008, 0.949, 1.897], [3.767, 0.215, 9.2], [6.238, 2.112, 8.069], [6.428, 10.359, 5.693], [0.991, 8.339, 4.534], [9.787, 6.523, 6.363], [4.364, 1.589, 6.366], [8.306, 3.652, 8.755]], "Hf": [[3.622, 3.894, 9.398], [1.313, 0.778, 6.34], [3.363, 3.051, 3.976], [6.333, 7.346, 6.407], [3.379, 8.894, 7.024], [6.736, 3.84, 5.391], [5.958, 4.037, 1.659], [6.197, 9.282, 9.013], [9.737, 9.748, 7.983], [0.66, 3.856, 1.763], [4.11, 6.219, 4.285], [2.89, 1.714, 0.991], [3.049, 6.298, 0.992], [8.225, 2.012, 3.17], [9.233, 6.349, 10.705], [6.068, 1.13, 0.2], [6.197, 6.029, 9.878]], "O": [[4.621, 7.15, 2.447], [6.906, 2.126, 1.669], [7.258, 3.49, 7.323], [10.056, 3.257, 8.724], [7.818, 9.933, 7.929], [4.705, 5.313, 0.419], [7.205, 7.558, 2.726], [4.29, 1.403, 2.673], [6.639, 7.386, 8.395], [4.489, 4.493, 2.983], [5.917, 7.884, 0.248], [3.27, 0.283, 7.329], [9.867, 10.039, 9.936], [9.823, 2.558, 2.265], [10.03, 5.115, 1.159], [0.206, 6.792, 5.038], [9.787, 4.726, 6.583], [10.475, 0.698, 3.78], [5.062, 5.068, 8.629], [5.837, 5.626, 5.328], [1.544, 0.047, 1.416], [4.498, 2.646, 7.898], [6.173, 1.168, 6.568], [8.781, 8.163, 0.647], [2.627, 5.924, 9.689], [5.551, 0.607, 8.965], [1.799, 5.574, 2.346], [8.195, 6.637, 5.503], [9.988, 0.074, 6.163], [0.196, 6.859, 9.809], [1.975, 7.916, 8.001], [2.527, 8.203, 0.903], [5.038, 2.877, 5.167], [9.17, 0.057, 1.646], [2.63, 1.484, 9.684], [6.915, 8.747, 5.095], [0.213, 4.347, 3.865], [7.091, 3.795, 3.379], [7.219, 5.289, 0.805], [1.912, 2.436, 2.724], [4.25, 0.223, 0.326], [0.586, 2.063, 0.427], [2.419, 7.24, 4.229], [8.598, 2.85, 4.993], [0.786, 8.75, 2.852], [0.6, 0.674, 8.196], [3.199, 9.699, 3.044], [9.796, 7.885, 7.443], [8.18, 5.355, 9.23], [4.308, 7.394, 5.99], [2.817, 1.773, 5.424], [2.723, 4.781, 4.836], [4.934, 10.667, 4.747], [4.087, 9.168, 8.977], [5.541, 9.282, 6.988], [5.688, 9.694, 2.327], [7.287, 10.193, 10.635], [7.895, 0.321, 4.458], [1.729, 3.407, 8.483], [0.54, 2.833, 6.324], [7.243, 2.422, 9.561], [4.792, 2.806, 0.218], [1.691, 9.524, 5.735], [0.947, 5.581, 7.646], [2.447, 3.793, 0.521], [9.539, 8.902, 4.405]], "Si": [[2.016, 9.282, 1.996], [9.452, 10.497, 4.646], [4.549, 10.546, 3.185], [0.398, 3.998, 7.598], [1.432, 6.635, 8.802], [8.826, 9.762, 0.416], [5.905, 8.082, 1.912]]}}, "run_times": ["melt and quench on the learned potential PET-MAD-S 1.6 (with VASP's single points, to correct its pressure), 6 runs (102 atoms): 6,188 to 7,938 s each on 4 vCPUs (AMD EPYC).", "r²SCAN+rVV10 relaxation in VASP, 6 runs (102 atoms): 309 to 886 s each on 16 vCPUs (AMD EPYC).", "r²SCAN response to a field in VASP, 4 runs (102 atoms): 1,476 to 1,637 s each on 16 vCPUs (AMD EPYC).", "r²SCAN+rVV10 force constants in VASP, 4 runs (102 atoms): 481 to 550 s each on 16 vCPUs (AMD EPYC, Intel Xeon).", "r²SCAN+rVV10 elastic constants in VASP, 6 runs (102 atoms): 950 to 1,512 s each on 16 vCPUs (AMD EPYC).", "HSE06 levels in VASP, 4 runs (102 atoms): 191 to 254 s each on 16 vCPUs (AMD EPYC).", "r²SCAN optical spectrum in VASP, 4 runs (102 atoms): 358 to 960 s each on 16 vCPUs (AMD EPYC, Intel Xeon)."]}